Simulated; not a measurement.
{"formula": "BiZnF6", "space_group": "P-31c", "property": "surface energy and work function", "of": {"face": "(0 0 0 1)", "termination": "half a plane of Zn, with 3 F at 1.19 Å beneath it as cut"}, "method": {"name": "r²SCAN on a slab", "program": "dft", "known_error": "In our r²SCAN tests on four faces of Fe and Ni, work functions were 0.25 to 1.0 eV too low, and Fe's mean surface energy matched measurement; other magnets' are untested."}, "notes": ["The slab was started in the crystal's magnetic order, and no other was tried at the face.", "The surface stress is rough: in our test on one face of a metal, it went from 0.8 to 1.9 N/m with the mesh and the thickness.", "The cut leaves half of one plane on each side, and a face that ends in a whole plane can have very different values.", "The cut breaks 12.8 Zn–F (2.00 Å) bonds per nm², for the two new faces together.", "The slab is bare and stoichiometric. A learned potential (PET-OMat) chose its cut and starting positions, from which r²SCAN relaxed it, with its middle held. A reconstruction may have been missed, and no other thickness was tried.", "The values leave out spin–orbit coupling.", "The remaining notes are on the crystal's structure and ground state.", "Without a U, r²SCAN can turn an insulating oxide or halide with moments into a metal.", "r²SCAN can give a metal moments that are too large, or that the real one lacks, and can choose the wrong order."], "caution": "Some of these results are doubtful; see the notes after them.", "values": {"surface_energy_J_per_m2": 0.14, "work_function_eV": 7.57, "tensile_surface_stress_averaged_over_directions_N_per_m": 0.8, "outer_atoms_move_out_from_slab_middle_A": {"Zn": -2.73}}, "structure": {"cell": {"a": 5.205, "c": 9.857}, "sites": [["Bi", "2b", 0, 0, 0], ["Zn", "2c", "1/3", "2/3", 0.25], ["F", "12i", 0.0352, 0.349, 0.1289]], "relaxed_in": "r²SCAN", "starting_structure": "a calculated one from the Alexandria database", "slab": {"atoms": 64, "thickness_A": 19.7, "surface_cell": {"a": 5.21, "b": 9.02, "gamma": 90.0}}}, "ground_state": {"method": "r²SCAN", "program": "dft", "energy_above_hull_meV_per_atom": 61, "magnetic_order": "ferromagnetic", "kind_of_order_is_decided_in_this_method": false}, "notes_on_the_results": {"notes": ["Relaxing forms new Zn–F bonds of 1.95 Å in place of severed ones.", "It moves Zn atoms by up to 2.7 Å, so the values are of a face that has rearranged, and may no longer end as it was cut.", "The surface energy is so low that long-range dispersion forces, which r²SCAN lacks, may add much to it.", "The atoms of so soft a crystal can stay where the learned potential left them, with forces under the limit, so the outer atoms' moves are unsure.", "Another cut of this face, which the learned potential puts about as low or lower, wasn't calculated to the end or failed a check.", "The remaining notes are on the crystal's structure and ground state.", "Another structure of this formula, one from the Materials Project in space group R-3, lies 8 meV per atom below the crystal.", "The magnetic order is undecided, since no order with opposed spins was tried.", "By the formula's charges, its Bi has a partly filled s shell, so in the real crystal those ions may split into two valences, and have no moments. In our tests the lowest forms of BaBiO₃, SrBiO₃ and BiO₂ had two Bi sites and no moments."]}, "run_times": {"this_property": ["The learned potential PET-OMat, first guess at the structure, which DFT may not use (16 atoms): 7 s on 4 vCPUs (AMD EPYC).", "The learned potential PET-OMat, screening and relaxations of candidate slabs, 3 runs (at most 96 atoms): from 2.1 min (1 face) to 9.5 min (14 faces) on 16 vCPUs, summing to 15 min.", "r²SCAN relaxation in a fixed cell, 4 runs (spin-polarised, cell with vacuum): from 67 s (32 atoms, 49 k-points, 8 steps) to 15 min (64 atoms, 28 k-points, 15 steps) on 16 vCPUs (Intel Xeon), summing to 27 min.", "r²SCAN single point, 12 runs (spin-polarised): from 39 s (16 atoms, 847 k-points) to 9.6 min (64 atoms, 66 k-points, cell with vacuum) on 16 vCPUs (Intel Xeon), summing to 47 min.", "Together these used 24 vCPU-hours.", "These runs were for 4 cuts of its faces together."]}}